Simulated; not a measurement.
{"formula": "Sc4C2SbS", "space_group": "P-6m2", "property": "electric field gradients and quadrupole couplings", "method": {"name": "r²SCAN", "program": "dft", "known_error": "In our tests on 74 crystals, 83 quadrupole couplings of various elements lay typically 10% from the measured ones, and within 25% four times in five, though small ones can be far off."}, "notes": ["The gradients are for atoms at rest. Vzz is the tensor's principal value of largest size. A coupling is the size of eQVzz/h, for the isotope's tabulated quadrupole moment Q (Stone, IAEA, INDC(NDS)-0833, 2021). A site's number counts its element's sites in the structure's order.", "Spin–orbit coupling is left out, which can move the gradients at and beside Sb. In our tests it moved some heavy elements' by next to nothing, and Bi's in Bi₂Se₃ by over half."], "caution": "Some of these results are doubtful; see the notes after them.", "values": {"sites": {"Sc1": {"Vzz_1e21_V_per_m2": -0.14, "asymmetry": 0.0, "isotope": "45Sc", "quadrupole_coupling_size_MHz": 0.748, "highest_NQR_line_MHz": 0.16}, "Sc2": {"Vzz_1e21_V_per_m2": 1.49, "asymmetry": 0.0, "isotope": "45Sc", "quadrupole_coupling_size_MHz": 7.92, "highest_NQR_line_MHz": 1.7}, "C": {"Vzz_1e21_V_per_m2": 0.36, "asymmetry": 0.0}, "Sb": {"Vzz_1e21_V_per_m2": -35.2, "asymmetry": 0.0, "Vzz_axis": "along c", "isotope": "121Sb", "quadrupole_coupling_size_MHz": 462, "highest_NQR_line_MHz": 139}, "S": {"Vzz_1e21_V_per_m2": 2.07, "asymmetry": 0.0, "isotope": "33S", "quadrupole_coupling_size_MHz": 3.48, "highest_NQR_line_MHz": 1.74}}}, "structure": {"cell": {"a": 3.436, "c": 13.053}, "sites": [["Sc", "2g", 0, 0, 0.366], ["Sc", "2h", "1/3", "2/3", 0.181], ["C", "2i", "2/3", "1/3", 0.2703], ["Sb", "1a", 0, 0, 0], ["S", "1d", "1/3", "2/3", 0.5]], "relaxed_in": "r²SCAN", "starting_structure": "a calculated one from the Open Quantum Materials Database"}, "ground_state": {"method": "r²SCAN", "program": "dft", "energy_above_hull_meV_per_atom": 1, "magnetic_order": "none"}, "notes_on_the_results": {"notes": ["By Löwdin's projections, Sb's p orbital along the axis of Vzz holds 1.47 electrons, and the two across it 1.11 each on average. These counts move charge from anions to cations, so they compare only between sites with like neighbours, and to about 0.03 electron. In our tests such counts followed large changes of a gradient, but not always those of about 10%.", "At Sc1, Sc2, C and S, a coarser mesh of k-points may change the gradient by up to a quarter, or by 0.04 × 10²¹ V/m² where it is small."]}, "run_times": {"this_property": ["r²SCAN single point with electric field gradients (8 atoms, 4,032 k-points): 13 s on 16 vCPUs (AMD EPYC).", "r²SCAN single point with electric field gradients (8 atoms, 1,805 k-points): 22 s on 4 vCPUs (AMD EPYC).", "r²SCAN single point (8 atoms, 784 k-points): 20 s on 4 vCPUs (AMD EPYC).", "Together these used 6.3 vCPU-minutes."]}}